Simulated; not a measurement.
{"formula": "C22H24N4NiO8", "space_group": "P-1", "property": "pair of antisites", "of": {"defect": "N and O on each other's sites", "ends_as": "another defect, in which an exchanged atom lies far from the site that it was given", "charge": 0}, "method": {"name": "r²SCAN+rVV10 supercell, relaxed in a fixed cell", "program": "dft", "known_error": "It wasn't checked against measurement; in our tests larger cells changed it by up to 0.52 eV, and may change it by more where the two atoms aren't neighbours or leave their sites."}, "notes": ["Two nearby atoms of unlike elements, from among N and O, were exchanged in a ferromagnetic supercell of 118 atoms that repeats every 9.3 Å, and all atoms were relaxed in the fixed cell.", "Only the neutral defect was calculated, though in a crystal with a gap a charged one may cost less.", "An element's sites are numbered in the order in which the structure lists them.", "The remaining notes are on the crystal's structure and ground state.", "Without a U, the gap in r²SCAN+rVV10 of a compound with moments on an open d shell can be several times too narrow.", "r²SCAN+rVV10 can choose the wrong magnetic order, or give one to a crystal that really has none."], "caution": "The crystal's structure or ground state is in some doubt; see the notes after the results.", "structure": {"cell": {"a": 7.281, "b": 8.832, "c": 9.171, "alpha": 78.99, "beta": 80, "gamma": 69.93}, "sites": [["N", "2i", 0.1453, 0.9513, 0.7916], ["N", "2i", 0.2946, 0.7902, 0.6168], ["H", "2i", 0.0438, 0.297, 0.7051], ["H", "2i", 0.0495, 0.5988, 0.0398], ["H", "2i", 0.1147, 0.4118, 0.44], ["H", "2i", 0.2305, 0.6936, 0.8441], ["H", "2i", 0.2154, 0.7088, 0.1018], ["H", "2i", 0.2352, 0.4378, 0.0428], ["H", "2i", 0.2717, 0.2355, 0.2478], ["H", "2i", 0.2797, 0.7284, 0.3464], ["H", "2i", 0.3692, 0.8007, 0.0687], ["H", "2i", 0.3711, 0.9352, 0.3101], ["H", "2i", 0.3866, 0.0507, 0.9081], ["H", "2i", 0.4596, 0.4744, 0.2444], ["Ni", "1a", 0, 0, 0], ["C", "2i", 0.1131, 0.218, 0.6204], ["C", "2i", 0.153, 0.2813, 0.4724], ["C", "2i", 0.1647, 0.0491, 0.6557], ["C", "2i", 0.2243, 0.8006, 0.763], ["C", "2i", 0.2441, 0.1805, 0.362], ["C", "2i", 0.2573, 0.949, 0.5436], ["C", "2i", 0.2994, 0.1621, 0.9579], ["C", "2i", 0.2994, 0.0123, 0.3956], ["C", "2i", 0.3785, 0.63, 0.4129], ["C", "2i", 0.3976, 0.6435, 0.5577], ["C", "2i", 0.481, 0.4864, 0.3551], ["O", "2i", 0.1197, 0.1815, 0.9985], ["O", "2i", 0.1618, 0.5339, 0.093], ["O", "2i", 0.2276, 0.8166, 0.1009], ["O", "2i", 0.3854, 0.2593, 0.9701]], "relaxed_in": "r²SCAN+rVV10", "starting_structure": "a measured one from the Crystallography Open Database"}, "values": {"energy_to_exchange_two_nearby_atoms_eV": 2.99}, "ground_state": {"method": "r²SCAN+rVV10", "program": "dft", "energy_above_hull_meV_per_atom": 154, "magnetic_order": "ferromagnetic", "kind_of_order_is_decided_in_this_method": false}, "notes_on_the_results": {"notes": ["The cheapest pair is N1–O2 (4.14 Å), whose exchange takes 2.99 eV.", "The exchanged N ends 0.5 Å from the site that it was given, so the energy is that of what the swap turns into, and not of a plain pair of antisites. The distances that shorten by 0.4 Å or more, to under 3.6 Å, are 1 H–N from 1.74 to 1.03 Å, 1 H–O from 2.77 to 2.25 Å, 1 C–N from 3.76 to 3.26 Å, 1 H–H from 2.50 to 1.66 Å, 1 H–N from 3.16 to 2.56 Å, 1 H–N from 3.93 to 3.41 Å and 6 more, which may include new bonds. In all, 2 H move by 0.9 to 1.0 Å.", "The crystal's gap in r²SCAN+rVV10 is 3.23 eV, and the swap leaves 2.0 electrons in it, about 0.4 eV above the valence band, and 2.0 empty states in it, about 2.2 eV above the valence band. Further filled levels lie up to about 0.1 eV above the valence band.", "A learned potential (PET-OMat) finds the crystal itself ready to distort, which may be its own error, so DFT started from the undistorted crystal. Other minima weren't looked for, and one may be lower. Also relaxed: N1–O2 (4.56 Å), 0.04 eV higher; N1–O4 (4.07 Å), 0.11 eV higher; N1–O4 (4.37 Å), 0.32 eV higher; N1–O3 (2.94 Å), 0.36 eV higher; N1–O3 (2.93 Å), 0.50 eV higher; N1–O1 (2.86 Å), 0.51 eV higher; N1–O1 (2.98 Å), 0.63 eV higher; N2–O4 (5.07 Å), 1.32 eV higher; N2–O2 (4.89 Å), 2.11 eV higher; N2–O2 (4.62 Å), 2.14 eV higher; N2–O4 (4.66 Å), 2.19 eV higher; N2–O2 (5.18 Å), 2.20 eV higher; and 4 more. The relaxation kept any symmetry that the pair has, which may be all that stops its atoms from going back.", "The remaining notes are on the crystal's structure and ground state.", "Its volume ends 5% smaller than in the measured structure from which it began. The calculation leaves out thermal and zero-point expansion.", "The magnetic order is undecided, since the lowest states are too close to rank with confidence. The spins lie 7.3 Å or more apart and hardly couple, so they would be paramagnetic at all but the lowest temperatures."]}, "run_times": {"this_property": ["The learned potential PET-OMat, relaxations of a supercell with an antisite pair (118 atoms, 17 defect positions): 6.0 min on 16 vCPUs (Intel Xeon).", "r²SCAN+rVV10 relaxation in a fixed cell, 18 runs (118 atoms, 8 k-points, spin-polarised): from 63 s (7 steps) to 2.8 min (25 steps) on 16 vCPUs (AMD EPYC), summing to 39 min.", "r²SCAN+rVV10 single point, 5 runs (spin-polarised): from 15 s (59 atoms, 16 k-points) to 56 s (118 atoms, 18 k-points) on 16 vCPUs (AMD EPYC), summing to 3.1 min.", "Together these used 13 vCPU-hours.", "Its runs, timed or not, include those on the perfect crystal."]}}